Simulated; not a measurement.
{"formula": "C16H12N6O2", "space_group": "P2_1/c", "property": "electric field gradients and quadrupole couplings", "method": {"name": "r²SCAN+rVV10", "program": "dft", "known_error": "In our tests on 74 crystals, 83 quadrupole couplings of various elements lay typically 10% from the measured ones, and within 25% four times in five, though small ones can be far off."}, "notes": ["The gradients are for atoms at rest. Vzz is the tensor's principal value of largest size. A coupling is the size of eQVzz/h, for the isotope's tabulated quadrupole moment Q (Stone, IAEA, INDC(NDS)-0833, 2021). A site's number counts its element's sites in the structure's order.", "Our tests had no ²H, and no ¹⁴N in a molecule. Where water or a CH₃, NH₃ or NH₄ group turns, a measured coupling is an average, and can be far smaller.", "The remaining notes are on the crystal's structure and ground state.", "In a crystal of molecules, the gap in r²SCAN+rVV10 was typically 35 to 45% narrower than by G₀W₀ in our tests."], "caution": "Some of these results are doubtful; see the notes after them.", "structure": {"cell": {"a": 4.68, "b": 27.832, "c": 5.457, "beta": 107.59}, "sites": [["C", "4e", -0.0166, 0.1968, 0.1984], ["C", "4e", 0.104, 0.6479, 0.7496], ["C", "4e", 0.1397, 0.1356, 0.961], ["C", "4e", 0.183, 0.1607, 0.1905], ["C", "4e", 0.2538, 0.7064, 0.5212], ["C", "4e", 0.3435, 0.0977, 0.9366], ["C", "4e", 0.3666, 0.509, 0.8915], ["C", "4e", 0.462, 0.5438, 0.7274], ["H", "4e", 0.0105, 0.2172, 0.3731], ["H", "4e", 0.1423, 0.6289, 0.9307], ["H", "4e", 0.2063, 0.5275, 0.9698], ["H", "4e", 0.2469, 0.0207, 0.2745], ["H", "4e", 0.4132, 0.7348, 0.5201], ["H", "4e", 0.3682, 0.1525, 0.3597], ["O", "4e", 0.289, 0.5488, 0.4827], ["N", "4e", 0.2983, 0.6826, 0.7422], ["N", "4e", 0.3084, 0.0724, 0.7125], ["N", "4e", 0.4205, 0.5852, 0.3737]], "relaxed_in": "r²SCAN+rVV10", "starting_structure": "a measured one from the Crystallography Open Database"}, "values": {"sites": {"C1": {"Vzz_1e21_V_per_m2": 3.08, "asymmetry": 0.08}, "C2": {"Vzz_1e21_V_per_m2": 3.2, "asymmetry": 0.55}, "C3": {"Vzz_1e21_V_per_m2": 2.13, "asymmetry": 0.86}, "C4": {"Vzz_1e21_V_per_m2": 4.03, "asymmetry": 0.14}, "C5": {"Vzz_1e21_V_per_m2": 3.23, "asymmetry": 0.54}, "C6": {"Vzz_1e21_V_per_m2": -2.18, "asymmetry": 0.96}, "C7": {"Vzz_1e21_V_per_m2": 1.39, "asymmetry": 0.82}, "C8": {"Vzz_1e21_V_per_m2": -3.65, "asymmetry": 0.14}, "H1": {"Vzz_1e21_V_per_m2": 2.88, "asymmetry": 0.05, "isotope": "2H", "quadrupole_coupling_size_MHz": 0.199, "highest_NQR_line_MHz": 0.152}, "H2": {"Vzz_1e21_V_per_m2": 2.67, "asymmetry": 0.07, "isotope": "2H", "quadrupole_coupling_size_MHz": 0.184, "highest_NQR_line_MHz": 0.142}, "H3": {"Vzz_1e21_V_per_m2": 2.61, "asymmetry": 0.05, "isotope": "2H", "quadrupole_coupling_size_MHz": 0.18, "highest_NQR_line_MHz": 0.137}, "H4": {"Vzz_1e21_V_per_m2": 2.71, "asymmetry": 0.05, "isotope": "2H", "quadrupole_coupling_size_MHz": 0.187, "highest_NQR_line_MHz": 0.143}, "H5": {"Vzz_1e21_V_per_m2": 2.75, "asymmetry": 0.07, "isotope": "2H", "quadrupole_coupling_size_MHz": 0.19, "highest_NQR_line_MHz": 0.146}, "H6": {"Vzz_1e21_V_per_m2": 2.81, "asymmetry": 0.03, "isotope": "2H", "quadrupole_coupling_size_MHz": 0.194, "highest_NQR_line_MHz": 0.147}, "O": {"Vzz_1e21_V_per_m2": 16.5, "asymmetry": 0.24, "isotope": "17O", "quadrupole_coupling_size_MHz": 10.2, "highest_NQR_line_MHz": 3.04}, "N1": {"Vzz_1e21_V_per_m2": -9.87, "asymmetry": 0.32, "Vzz_axis": "at 58° to its shortest bond (to C)", "isotope": "14N", "quadrupole_coupling_size_MHz": 4.88, "highest_NQR_line_MHz": 4.05}, "N2": {"Vzz_1e21_V_per_m2": -7.74, "asymmetry": 0.14, "Vzz_axis": "at 48° to its shortest bond (to C)", "isotope": "14N", "quadrupole_coupling_size_MHz": 3.83, "highest_NQR_line_MHz": 3.0}, "N3": {"Vzz_1e21_V_per_m2": 12.3, "asymmetry": 0.63, "Vzz_axis": "towards a neighbouring O", "isotope": "14N", "quadrupole_coupling_size_MHz": 6.1, "highest_NQR_line_MHz": 5.53}}}, "ground_state": {"method": "r²SCAN+rVV10", "program": "dft", "energy_above_hull_meV_per_atom": 301, "magnetic_order": "none"}, "notes_on_the_results": {"notes": ["By Löwdin's projections, N1's p orbital along the axis of Vzz holds 1.62 electrons, and the two across it 1.14 each on average; N2's p orbital along the axis of Vzz holds 1.58 electrons, and the two across it 1.17 each on average; N3's p orbital along the axis of Vzz holds 0.83 electrons, and the two across it 1.40 each on average. These counts move charge from anions to cations, so they compare only between sites with like neighbours, and to about 0.03 electron. In our tests such counts followed large changes of a gradient, but not always those of about 10%.", "Where the asymmetry is near 1, Vzz's sign and axis say little.", "The remaining notes are on the crystal's structure and ground state.", "Its volume ends 7% smaller than in the measured structure from which it began. The calculation leaves out thermal and zero-point expansion."]}, "run_times": {"this_property": ["r²SCAN+rVV10 single point with electric field gradients (72 atoms, 56 k-points): 35 s on 16 vCPUs (Intel Xeon).", "r²SCAN+rVV10 single point (72 atoms, 56 k-points): 31 s on 16 vCPUs (AMD EPYC).", "Together these used 18 vCPU-minutes."]}}